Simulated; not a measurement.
{"formula": "Cs3O(NO2)", "space_group": "I4cm", "property": "electric field gradients and quadrupole couplings", "method": {"name": "r²SCAN", "program": "dft", "known_error": "In our tests on 74 crystals, 83 quadrupole couplings of various elements lay typically 10% from the measured ones, and within 25% four times in five, though small ones can be far off."}, "notes": ["The gradients are for atoms at rest. Vzz is the tensor's principal value of largest size. A coupling is the size of eQVzz/h, for the isotope's tabulated quadrupole moment Q (Stone, IAEA, INDC(NDS)-0833, 2021). A site's number counts its element's sites in the structure's order."], "caution": "The crystal's structure or ground state is in some doubt; see the notes after the results.", "values": {"sites": {"Cs1": {"Vzz_1e21_V_per_m2": -24.3, "asymmetry": 0.0, "isotope": "133Cs", "quadrupole_coupling_size_MHz": 2.02, "highest_NQR_line_MHz": 0.432}, "Cs2": {"Vzz_1e21_V_per_m2": -24.7, "asymmetry": 0.19, "isotope": "133Cs", "quadrupole_coupling_size_MHz": 2.05, "highest_NQR_line_MHz": 0.438}, "N": {"Vzz_1e21_V_per_m2": -11.4, "asymmetry": 0.27, "Vzz_axis": "along c", "isotope": "14N", "quadrupole_coupling_size_MHz": 5.64, "highest_NQR_line_MHz": 4.61}, "O1": {"Vzz_1e21_V_per_m2": -0.63, "asymmetry": 0.0, "isotope": "17O", "quadrupole_coupling_size_MHz": 0.393, "highest_NQR_line_MHz": 0.118}, "O2": {"Vzz_1e21_V_per_m2": -19.7, "asymmetry": 0.54, "isotope": "17O", "quadrupole_coupling_size_MHz": 12.2, "highest_NQR_line_MHz": 3.48}}}, "structure": {"cell": {"a": 7.855, "c": 11.881}, "sites": [["Cs", "4a", 0, 0, 0], ["Cs", "8c", 0.1822, 0.6822, 0.2405], ["N", "4b", 0.5, 0, 0.4717], ["O", "4a", 0, 0, 0.2691], ["O", "8c", 0.096, 0.596, 0.5283]], "relaxed_in": "r²SCAN", "starting_structure": "a calculated one from the Open Quantum Materials Database"}, "ground_state": {"method": "r²SCAN", "program": "dft", "energy_above_hull_meV_per_atom": 11, "magnetic_order": "none"}, "notes_on_the_results": {"notes": ["By Löwdin's projections, N's p orbital along the axis of Vzz holds 1.37 electrons, and the two across it 0.93 each on average. These counts move charge from anions to cations, so they compare only between sites with like neighbours, and to about 0.03 electron. In our tests such counts followed large changes of a gradient, but not always those of about 10%.", "The remaining notes are on the crystal's structure and ground state.", "In r²SCAN, a gap as narrow as this crystal's is often half the real one, or less."]}, "run_times": {"this_property": ["r²SCAN single point with electric field gradients (14 atoms, 5×5×5 k-mesh): 18 s on 4 vCPUs (Intel Xeon).", "r²SCAN single point (14 atoms, 5×5×5 k-mesh): 27 s on 4 vCPUs (Intel Xeon).", "Together these used 3.0 vCPU-minutes."]}}